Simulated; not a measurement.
{"material": "Pbam Ru₅Si₃(110) on Pm-3m HfIr₃(110)", "family": "joints between two conductors", "design": {"substrate": "HfIr3", "film": "Ru5Si3", "fit": 1}, "method": "One abrupt interface between two stoichiometric slabs in vacuum, at 0 K, with the film strained to the substrate. Indices are on the axes of each space group's standard setting. Each crystal was relaxed beforehand in r²SCAN+rVV10 in VASP. The learned potential PET-MAD ranked its faces and endings, and with D3 chose the arrangement, and but for magnetic metals and some other magnets set the film's thinning and inner displacements and each slab's far face, which DFT holds as they are. r²SCAN+rVV10 in our DFT code (PAW, 480 eV, dipole correction) relaxed up to 6 Å on each side of the interface, and the same atoms of each slab alone, for up to three pairs of endings. The values are those of the pair with the highest work of separation less the cost of its two cuts, which is the potential's less what the bare slabs gain in DFT.", "check_against_measurements": {"summary": "The works were compared with published values for 30 pairs. The 6 pairs of solid elements, whose values rest on estimated surface energies, were 0.27 J/m² off (root mean square), but the 24 of a metal on a carbide, nitride or boride, mostly measured as liquid drops and then raised by 28% (the median by which the solid metals' calculated surface energies exceed their liquids' measured surface tensions), were 1.3 J/m² too high on average, and their differences hardly beat predicting none (1.15 against 1.26 J/m²). The work functions of 41 faces, nearly all of elements, were 0.31 eV off, and 0.11 eV too low on average. Works between other compounds, and the distance, are unchecked. About a fifth of the library was added after this comparison: most of its magnets, ordered alloys and semimetals, every crystal of over 24 atoms, and those with Pr, Nd or a noble gas.", "properties": {"work of separation": {"bar": "missed, with an error in a change of 1.18 J/m², against a bar of 0.45 and 1.44 for predicting no change", "least_change_taken_as_resolved": "1.45 J/m²"}, "contact potential": {"bar": "missed, with an error in a change of 0.41 eV, against a bar of 0.30 and 0.82 for predicting no change", "least_change_taken_as_resolved": "0.45 eV"}}}, "warnings": ["Nothing tests how far the two crystals would react in time, or whether this interface could be grown. Other faces, endings or oxygen contents can give very different values."], "substrate": {"formula": "HfIr3", "space_group": "Pm-3m", "lattice_lengths_A": [3.926, 3.926, 3.926], "face": "(110)", "cells_in_the_ending": 1, "outer_planes_before_relaxing": "Ir₂, HfIr at 1.4 Å, Ir₂ at 2.8 Å", "on_the_relaxed_bare_face": "each element's outermost atom lies at a depth of 0.0 Å for Ir and 1.3 Å for Hf", "bare_work_function_eV": 4.72}, "film": {"formula": "Ru5Si3", "space_group": "Pbam", "lattice_lengths_A": [5.232, 9.775, 4.016], "face": "(110)", "cells_in_the_ending": 1, "outer_planes_before_relaxing": "Ru, Ru₂Si₂ at 0.5 Å, Ru at 1.1 Å, RuSi at 1.7 Å", "on_the_relaxed_bare_face": "each element's outermost atom lies at a depth of 0.0 Å for Ru and 0.4 Å for Si", "note": "The lattice lengths are the unstrained crystal's, and the bare levels the strained film's.", "bare_work_function_eV": 4.7}, "fit": "1 cell of Ru₅Si₃(110) on 2 of HfIr₃(110), with [001] along [001], in 43.6 Å² and 88 atoms; the film is strained by +0.2% and −2.2% in the plane and +1.5% along its normal", "values": {"work_of_separation_J_per_m2": 5.66, "shortest_distance_across_A": 2.24, "contact_potential_eV": -0.03}, "standard_errors": {}, "definitions": {"work_of_separation_J_per_m2": "The energy to part the interface into two relaxed slabs, with the film still strained.", "shortest_distance_across_A": "The shortest distance between an atom of the substrate and one of the film.", "contact_potential_eV": "The film's work function less the substrate's, on the bare faces that join."}, "search": ["the learned potential PET-MAD, with D3's dispersion, relaxed 48 placings of 6 pairs of endings, and has a work of separation of 5.82 J/m² for this one", "HfIr₃ ends, before relaxing and in one cell of its face, in Ir₂, HfIr at 1.4 Å, Ir₂ at 2.8 Å", "Ru₅Si₃ ends, before relaxing and in one cell of its face, in Ru, Ru₂Si₂ at 0.5 Å, Ru at 1.1 Å, RuSi at 1.7 Å"], "other_endings": ["in the same DFT with Ru₅Si₃ ending in Ru₂, RuSi₂ at 0.4 Å, Ru at 0.6 Å, RuSi at 1.5 Å, which ranks 0.27 J/m² behind: contact potential +0.09 eV and work of separation 5.29 J/m², with a bare work function of 4.81 eV for Ru₅Si₃ and Si–Ir nearest across (its joined cell's furthest atom, of Si, moved 0.86 Å)", "in the same DFT with HfIr₃ ending in HfIr, Ir₂ at 1.4 Å, HfIr at 2.8 Å, which ranks 0.56 J/m² behind: contact potential +0.58 eV and work of separation 5.11 J/m², with a bare work function of 4.11 eV for HfIr₃ and Si–Ir nearest across (its joined cell's furthest atom, of Si, moved 0.61 Å)"], "bonding": "shortest distance across 2.24 Å (Si–Ir, the film's atom first); contacts within 1.17 times their covalent radii and 0.7 Å of both atoms' shortest: Si–Ir 6.9 per nm² at 2.24–2.46 Å, Ru–Ir 29.8 per nm² at 2.55–3.22 Å, Ru–Hf 4.6 per nm² at 2.95–3.10 Å", "structure": {"cell_A": [[3.926, 0.0, 0.0], [0.0, 11.104, 0.0], [0.0, 0.0, 40.32]], "symbols": "Hf Ir Ir Ir Hf Ir Ir Ir Hf Ir Ir Ir Hf Ir Ir Ir Hf Ir Ir Ir Hf Ir Ir Ir Hf Ir Ir Ir Hf Ir Ir Ir Hf Ir Ir Ir Hf Ir Ir Ir Ru Si Ru Ru Si Si Ru Ru Si Ru Ru Si Ru Ru Si Ru Ru Si Ru Ru Si Si Ru Ru Si Ru Ru Si Ru Ru Si Ru Ru Si Ru Ru Si Si Ru Ru Si Ru Ru Si Ru Ru Si Ru", "substrate_atoms": 40, "positions_from_the_learned_potential_A": [[3.93, 2.78, 6.79], [0.0, 11.1, 6.81], [1.96, 4.17, 8.03], [1.96, 1.38, 8.03], [3.92, 11.1, 9.49], [0.0, 2.77, 9.44], [1.96, 1.39, 10.85], [1.96, 4.16, 10.86], [0.0, 2.78, 12.25], [0.0, 0.0, 12.25], [1.96, 4.16, 13.64], [1.96, 1.39, 13.64], [3.92, 11.1, 15.06], [0.0, 2.78, 15.02], [1.96, 1.38, 16.37], [1.96, 4.17, 16.38], [3.92, 2.74, 17.77], [3.92, 11.09, 17.93], [1.96, 4.19, 19.1], [1.95, 1.35, 19.1], [3.93, 8.33, 6.79], [0.0, 5.55, 6.81], [1.96, 9.72, 8.03], [1.96, 6.93, 8.03], [3.92, 5.55, 9.49], [0.0, 8.33, 9.44], [1.96, 6.95, 10.85], [1.96, 9.71, 10.86], [0.0, 8.33, 12.25], [0.0, 5.55, 12.25], [1.96, 9.72, 13.64], [1.96, 6.94, 13.64], [3.92, 5.56, 15.01], [0.0, 8.33, 15.04], [1.96, 6.95, 16.41], [1.96, 9.71, 16.44], [0.0, 8.36, 17.82], [0.0, 5.55, 17.82], [1.96, 9.78, 19.31], [1.97, 6.91, 19.25], [1.97, 2.83, 33.53], [1.97, 0.41, 33.25], [0.01, 4.5, 32.73], [1.97, 6.3, 32.58], [0.01, 2.12, 32.34], [0.01, 7.73, 32.5], [1.97, 9.07, 32.18], [0.01, 10.84, 32.09], [1.97, 4.17, 31.34], [1.97, 1.57, 31.07], [0.01, 6.11, 30.68], [1.97, 10.36, 30.09], [0.01, 8.88, 30.15], [0.01, 3.35, 30.13], [1.97, 7.39, 30.13], [0.01, 0.58, 29.57], [1.97, 5.11, 29.1], [1.98, 2.54, 28.82], [0.01, 6.89, 28.14], [1.97, 8.76, 28.08], [0.01, 4.57, 27.81], [0.01, 10.12, 27.81], [1.97, 0.38, 27.54], [0.01, 2.25, 27.48], [1.97, 6.7, 26.7], [1.97, 4.05, 26.52], [0.01, 8.56, 26.02], [1.97, 1.77, 25.59], [0.01, 0.24, 25.4], [0.01, 5.82, 25.5], [1.97, 9.86, 25.48], [0.01, 3.03, 24.96], [1.97, 7.61, 24.47], [1.97, 5.01, 24.32], [0.01, 9.34, 23.33], [1.98, 11.1, 23.32], [0.01, 7.03, 23.26], [0.01, 1.39, 23.12], [1.97, 2.79, 23.1], [0.01, 4.73, 22.89], [1.98, 9.28, 21.71], [1.97, 6.64, 21.89], [0.02, 10.97, 21.13], [1.98, 4.32, 21.39], [0.01, 2.77, 20.89], [0.01, 8.18, 20.78], [1.98, 1.29, 21.35], [0.0, 5.6, 20.39]], "relaxed_positions_A": [[3.93, 2.78, 6.79], [0.0, 11.1, 6.81], [1.96, 4.17, 8.03], [1.96, 1.38, 8.03], [3.92, 11.1, 9.49], [0.0, 2.77, 9.44], [1.96, 1.39, 10.85], [1.96, 4.16, 10.86], [0.0, 2.78, 12.25], [0.0, 0.0, 12.25], [1.96, 4.16, 13.64], [1.96, 1.39, 13.64], [3.93, 11.1, 15.03], [0.0, 2.77, 15.02], [1.96, 1.37, 16.37], [1.96, 4.17, 16.37], [3.93, 2.73, 17.77], [3.93, 11.07, 17.9], [1.96, 4.18, 19.09], [1.96, 1.31, 19.1], [3.93, 8.33, 6.79], [0.0, 5.55, 6.81], [1.96, 9.72, 8.03], [1.96, 6.93, 8.03], [3.92, 5.55, 9.49], [0.0, 8.33, 9.44], [1.96, 6.95, 10.85], [1.96, 9.71, 10.86], [0.0, 8.33, 12.25], [0.0, 5.55, 12.25], [1.96, 9.72, 13.64], [1.96, 6.94, 13.64], [3.93, 5.56, 14.99], [0.0, 8.33, 15.04], [1.96, 6.94, 16.4], [1.96, 9.71, 16.44], [0.0, 8.35, 17.82], [0.0, 5.54, 17.84], [1.96, 9.76, 19.32], [1.97, 6.87, 19.24], [1.97, 2.83, 33.56], [1.97, 0.41, 33.28], [0.01, 4.49, 32.76], [1.97, 6.3, 32.61], [0.0, 2.12, 32.37], [0.01, 7.73, 32.53], [1.97, 9.07, 32.21], [0.01, 10.84, 32.12], [1.97, 4.17, 31.37], [1.97, 1.57, 31.1], [0.01, 6.11, 30.72], [1.97, 10.36, 30.12], [0.01, 8.88, 30.18], [0.01, 3.35, 30.16], [1.97, 7.39, 30.16], [0.0, 0.58, 29.6], [1.97, 5.11, 29.13], [1.97, 2.54, 28.85], [0.01, 6.89, 28.17], [1.97, 8.76, 28.11], [0.0, 4.57, 27.84], [0.01, 10.12, 27.84], [1.97, 0.38, 27.58], [0.01, 2.24, 27.52], [1.97, 6.7, 26.73], [1.97, 4.05, 26.55], [0.01, 8.56, 26.06], [1.97, 1.78, 25.63], [0.01, 0.23, 25.43], [0.01, 5.81, 25.53], [1.97, 9.86, 25.48], [0.01, 3.04, 24.99], [1.97, 7.6, 24.5], [1.97, 5.02, 24.35], [0.01, 9.36, 23.35], [1.97, 11.13, 23.32], [0.0, 7.05, 23.28], [0.01, 1.4, 23.17], [1.97, 2.8, 23.11], [0.01, 4.73, 22.9], [1.97, 9.27, 21.73], [1.97, 6.64, 21.88], [0.01, 11.01, 21.12], [1.97, 4.31, 21.39], [0.0, 2.75, 20.88], [0.0, 8.15, 20.76], [1.97, 1.31, 21.34], [0.0, 5.61, 20.39]], "largest_force_eV_per_A": 0.016}, "run_times": ["structure search with the learned potential PET-MAD and D3 (88 atoms): 239 s on 16 vCPUs (AMD EPYC).", "r²SCAN+rVV10 relaxation of a slab in our DFT code, 7 runs (40 to 88 atoms): 46 to 445 s each on 16 vCPUs (AMD EPYC, Intel Xeon).", "r²SCAN+rVV10 single point of a slab in our DFT code, 7 runs (40 to 88 atoms): 37 to 303 s each on 16 vCPUs (AMD EPYC, Intel Xeon)."]}